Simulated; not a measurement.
{"formula": "C2H3N3OS", "space_group": "P-1", "property": "band gap", "method": {"name": "HSE06, without phonons or spin–orbit coupling, but for the values that name the coupling", "program": "dft", "known_error": "In our tests on crystals of molecules or rare-gas atoms, HSE06's gap was 2 to 4.6 eV narrower than our G₀W₀'s and 3.8 narrower than one measured band gap, though 0.3 above one edge of absorption."}, "values": {"band_gap_eV": 4.45, "gap_type": "direct", "valence_top_at": "Γ", "conduction_bottom_at": "Γ", "least_direct_gap_eV": 4.45, "band_gap_with_spin_orbit_eV": 4.45}, "structure": {"cell": {"a": 6.952, "b": 10.033, "c": 10.452, "alpha": 64.95, "beta": 74.97, "gamma": 78.68}, "sites": [["C", "2i", 0.1125, 0.4834, 0.1804], ["C", "2i", 0.178, 0.0495, 0.523], ["C", "2i", 0.2305, 0.9057, 0.1055], ["C", "2i", 0.2619, 0.1102, 0.8624], ["C", "2i", 0.328, 0.4421, 0.9673], ["C", "2i", 0.3536, 0.8006, 0.5523], ["H", "2i", -0.0046, 0.3791, 0.3917], ["H", "2i", 0.0515, 0.9544, 0.743], ["H", "2i", 0.09, 0.434, 0.688], ["H", "2i", 0.06, 0.238, 0.9613], ["H", "2i", 0.1587, 0.7791, 0.3182], ["H", "2i", 0.2378, 0.6619, 0.8454], ["H", "2i", 0.3359, 0.6947, 0.2146], ["H", "2i", 0.4309, 0.3077, 0.5475], ["H", "2i", 0.475, 0.5905, 0.632], ["O", "2i", 0.1011, 0.1777, 0.4885], ["O", "2i", 0.2888, 0.1961, 0.7353], ["O", "2i", 0.4393, 0.4032, 0.8742], ["N", "2i", 0.0135, 0.4798, 0.3109], ["N", "2i", 0.1085, 0.601, 0.0621], ["N", "2i", 0.1285, 0.028, 0.1093], ["N", "2i", 0.1511, 0.1394, 0.9747], ["N", "2i", 0.1528, 0.9414, 0.6551], ["N", "2i", 0.2303, 0.5761, 0.9469], ["N", "2i", 0.2299, 0.7776, 0.2212], ["N", "2i", 0.2477, 0.8036, 0.6735], ["N", "2i", 0.4534, 0.6755, 0.5381], ["S", "2i", 0.2641, 0.3304, 0.1578], ["S", "2i", 0.3447, 0.9695, 0.4044], ["S", "2i", 0.3609, 0.9182, 0.9339]], "relaxed_in": "r²SCAN+rVV10", "starting_structure": "a measured one from the Crystallography Open Database"}, "ground_state": {"method": "r²SCAN+rVV10", "program": "dft", "energy_above_hull_meV_per_atom": 181, "band_gap_eV": 3.54, "magnetic_order": "none"}, "notes_on_the_results": {"notes": ["Spin–orbit coupling doesn't change the gap in r²SCAN on this structure, and so is taken not to change HSE06's.", "The remaining notes are on the crystal's structure and ground state.", "Its volume ends 8% smaller than in the measured structure from which it began. The calculation leaves out thermal and zero-point expansion."]}, "run_times": {"this_property": ["HSE06 single point with band energies (60 atoms, 12 k-points, bands at 7 k-points): 61 s on 32 vCPUs (Intel Xeon).", "r²SCAN single point, 2 runs (60 atoms): 11 s (18 k-points) and 35 s (72 k-points) on 16 vCPUs (Intel Xeon).", "r²SCAN single point with band energies, 2 runs (60 atoms, 18 k-points): 16 s (bands at 7 k-points) and 38 s (bands at 76 k-points) on 16 vCPUs (Intel Xeon).", "r²SCAN+SOC single point with band energies (60 atoms, 18 k-points, with a search for the band edges over many further k-points): 48 s on 16 vCPUs (Intel Xeon).", "Together these used 72 vCPU-minutes.", "Of these, the runs added for a study of the band edges with spin–orbit coupling (methods run: r²SCAN, r²SCAN+SOC) used 39 vCPU-minutes.", "A calculation may also rest on runs that weren't added for it."]}}